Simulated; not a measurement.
{"formula": "Ca5Sn3", "space_group": "I4/mcm", "property": "Mössbauer parameters", "of": {"nucleus": "119Sn"}, "method": {"name": "r²SCAN", "program": "dft", "known_error": "In our tests its isomer shifts missed 27 measured ones by 0.12 mm/s on average, and its splittings were typically a quarter off, and too large for tin(II)."}, "notes": ["The parameters are for atoms at rest. Velocities are for the γ ray of 23.87 keV. The splitting has the sign of eQVzz, for the excited level's tabulated quadrupole moment Q of −132 mb (Stone, IAEA, INDC(NDS)-0833, 2021). A site's number counts its element's sites in the structure's order.", "The hyperfine field rests on the calculated magnetic order, leaves out its orbital and dipolar parts, and isn't given as a value. At Sb in Pd₂MnSb it was 15% too large (Phys. Rev. C 13, OSTI 7362589).", "The isomer shift is against CaSnO₃ or SnO₂, from the density at the nucleus by a straight line that is fitted to the measured shifts of 27 sites. How well it ranks similar crystals hasn't been tested.", "Spin–orbit coupling is left out, which can move the gradients at and beside Sn. In our tests it moved some heavy elements' by next to nothing, and Bi's in Bi₂Se₃ by over half.", "The gradients are those of the magnetic state, whose order, uneven filling of the orbitals or slight distortion can give a site a gradient or an asymmetry that the structure's symmetry forbids."], "caution": "The crystal's structure or ground state is in some doubt; see the notes after the results.", "structure": {"cell": {"a": 12.541, "c": 6.249}, "sites": [["Ca", "4b", 0, 0.5, 0.25], ["Ca", "16k", 0.0838, 0.2125, 0], ["Sn", "4a", 0, 0, 0.25], ["Sn", "8h", 0.1564, 0.6564, 0]], "relaxed_in": "r²SCAN", "starting_structure": "a calculated one from the Alexandria database"}, "values": {"sites": {"Sn1": {"isomer_shift_mm_per_s": 1.93, "quadrupole_splitting_mm_per_s": -2.74, "Vzz_1e21_V_per_m2": 33.0, "asymmetry": 0, "Vzz_axis": "along c (towards a neighbouring Sn)", "contact_hyperfine_field_T": null}, "Sn2": {"isomer_shift_mm_per_s": 1.9, "quadrupole_splitting_mm_per_s": -0.74, "Vzz_1e21_V_per_m2": 8.91, "asymmetry": 0.16, "Vzz_axis": "along c", "contact_hyperfine_field_T": null}}, "mean_isomer_shift_mm_per_s": 1.91}, "ground_state": {"method": "r²SCAN", "program": "dft", "energy_above_hull_meV_per_atom": 40, "magnetic_order": "ferromagnetic", "kind_of_order_is_decided_in_this_method": false}, "notes_on_the_results": {"notes": ["At Sn1 the calculation gives a contact hyperfine field of +0.4 T, counted as positive along the crystal's net spin moment.", "At Sn2 the calculation gives a contact hyperfine field of −1.0 T, counted as positive along the crystal's net spin moment.", "By Löwdin's projections, Sn1's valence shell holds 1.42 s and 3.38 p electrons, of which the p orbital along the axis of Vzz holds 0.78 electrons, and the two across it 1.30 each on average; Sn2's valence shell holds 1.48 s and 3.58 p electrons, of which the p orbital along the axis of Vzz holds 1.15 electrons, and the two across it 1.22 each on average. These counts move charge from anions to cations, so they compare only between sites with like neighbours, and to about 0.03 electron. In our tests such counts followed large changes of a gradient, but not always those of about 10%. In a few test crystals an s electron was worth about +3.6 mm/s of shift, and a p electron −0.4.", "The remaining notes are on the crystal's structure and ground state.", "Another structure of this formula, one from the Materials Project in space group I4/mcm too but with its atoms arranged differently, lies 34 meV per atom below the crystal.", "The magnetic order is undecided, since the lowest states are too close to rank with confidence. DFT often gives a metal weak moments that the real one lacks, so this one's may not be real."]}, "run_times": {"this_property": ["r²SCAN single point with electric field gradients, 2 runs (16 atoms, spin-polarised): 37 s (180 k-points) and 3.0 min (375 k-points) on 16 vCPUs (Intel Xeon).", "r²SCAN single point (16 atoms, 180 k-points, spin-polarised): 92 s on 16 vCPUs (Intel Xeon).", "Together these used 82 vCPU-minutes."]}}